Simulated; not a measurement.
{"series": "Core levels after adsorption of COS on bare silicides and aluminides", "what_changes": "the compound", "about": "These values are gathered from the members' own records, and the series may have further members that aren't given here. A pair of members is compared in the methods that have both. The methods disagree on it if two put it in opposite orders, each by more than any stated margin, and it's otherwise too close to tell if one is within that margin. Signs are counted likewise. A percentage is null where the mean size is within the margin. Agreement between methods doesn't show that they're right.", "quantities": [{"quantity": "S 2p3/2 binding energy from the Fermi level, in eV", "methods_and_checks": ["Plane-wave PAW DFT in VASP 6.6.1, as the difference of total energies with and without a core hole, corrected on a surface for the hole's periodic images. Each functional takes the same structure, which r²SCAN+rVV10 in our DFT code relaxed, mostly from a learned potential's proposal. Each element's binding energies are tied to one measured line, so the functionals' agreement on their size shows little, and it's their changes between members that test them. The runs have a frozen core, and on our test molecules r²SCAN's 2p shifts of Al, Si, P and S were on average 6 to 7% larger than all-electron PySCF's, by up to 0.6 eV, and some metals' were off by as large a share or more. A small shift whose initial- and final-state parts nearly cancel can be off by a larger one. A member with unlike atoms of an element gives the sort that its note names. Unless the quantity names an element, that atom can be of another element from one member to the next, as the one that binds comes first. Outside metals each face has its own zero, its vacuum level, so a change of binding energy between faces includes that of their potentials, and spectra wouldn't show it as it stands. Members can differ in their site and coverage, and their own records have the known errors."], "members": [{"member": "bare C54-TiSi₂(001)", "note": "2p3/2 of S in COS, bonded to C, and to Si and Ti of the surface; its own record has a doubt; its sort is unchecked against measurements", "r²SCAN": 162.22, "RPBE": 162.24, "PBEsol": 162.32}, {"member": "bare CoSi₂(111), ending in a Si–Co–Si trilayer", "note": "2p3/2 of S in COS, bonded to C, and to Si of the surface; its sort is unchecked against measurements", "r²SCAN": 161.86, "RPBE": 161.9, "PBEsol": 161.98}, {"member": "bare NiSi(010), in the setting Pnma, whose b is the shortest axis", "note": "2p3/2 of S in COS, bonded to C, and to Si and Ni of the surface; its sort is unchecked against measurements", "r²SCAN": 162.34, "RPBE": 162.34, "PBEsol": 162.42}, {"member": "bare NiAl(110)", "note": "2p3/2 of S in COS, bonded to C, and to Al and Ni of the surface; its sort is unchecked against measurements", "r²SCAN": 161.91, "RPBE": 161.98, "PBEsol": 162.07}, {"member": "bare RuAl(110)", "note": "2p3/2 of S in COS, bonded to C, and to Ru and Al of the surface; its sort is unchecked against measurements", "r²SCAN": 161.67, "RPBE": 161.74, "PBEsol": 161.83}], "agreement": {"margin": 0.1, "all methods": {"on_each_member's_sign": {"agree": 5, "disagree": 0}, "on_each_pair's_order": {"agree": 8, "disagree": 0, "too_close_to_tell": 2}}, "RPBE against r²SCAN": {"on_each_member's_sign": {"agree": 5, "disagree": 0}, "on_each_pair's_order": {"agree": 8, "disagree": 0, "too_close_to_tell": 2}, "mean_difference": 0.04, "mean_absolute_difference_as_percent_of_the_mean_size": 0.0, "mean_absolute_difference_in_changes_between_members_as_percent_of_their_mean_size": 11.2}, "PBEsol against r²SCAN": {"on_each_member's_sign": {"agree": 5, "disagree": 0}, "on_each_pair's_order": {"agree": 8, "disagree": 0, "too_close_to_tell": 2}, "mean_difference": 0.124, "mean_absolute_difference_as_percent_of_the_mean_size": 0.1, "mean_absolute_difference_in_changes_between_members_as_percent_of_their_mean_size": 12.9}}}, {"quantity": "shift from free COS's S bonded to C, in eV", "methods_and_checks": ["Plane-wave PAW DFT in VASP 6.6.1, as the difference of total energies with and without a core hole, corrected on a surface for the hole's periodic images. Each functional takes the same structure, which r²SCAN+rVV10 in our DFT code relaxed, mostly from a learned potential's proposal. Each element's binding energies are tied to one measured line, so the functionals' agreement on their size shows little, and it's their changes between members that test them. The runs have a frozen core, and on our test molecules r²SCAN's 2p shifts of Al, Si, P and S were on average 6 to 7% larger than all-electron PySCF's, by up to 0.6 eV, and some metals' were off by as large a share or more. A small shift whose initial- and final-state parts nearly cancel can be off by a larger one. A member with unlike atoms of an element gives the sort that its note names. Unless the quantity names an element, that atom can be of another element from one member to the next, as the one that binds comes first. Outside metals each face has its own zero, its vacuum level, so a change of binding energy between faces includes that of their potentials, and spectra wouldn't show it as it stands. Members can differ in their site and coverage, and their own records have the known errors."], "members": [{"member": "bare C54-TiSi₂(001)", "note": "2p3/2 of S in COS, bonded to C, and to Si and Ti of the surface; counted from free COS's S bonded to C; its own record has a doubt; its sort is unchecked against measurements", "r²SCAN": -4.71, "RPBE": -4.67, "PBEsol": -4.53}, {"member": "bare CoSi₂(111), ending in a Si–Co–Si trilayer", "note": "2p3/2 of S in COS, bonded to C, and to Si of the surface; counted from free COS's S bonded to C; its sort is unchecked against measurements", "r²SCAN": -3.54, "RPBE": -3.62, "PBEsol": -3.52}, {"member": "bare NiSi(010), in the setting Pnma, whose b is the shortest axis", "note": "2p3/2 of S in COS, bonded to C, and to Si and Ni of the surface; counted from free COS's S bonded to C; its sort is unchecked against measurements", "r²SCAN": -3.63, "RPBE": -3.69, "PBEsol": -3.55}, {"member": "bare NiAl(110)", "note": "2p3/2 of S in COS, bonded to C, and to Al and Ni of the surface; counted from free COS's S bonded to C; its sort is unchecked against measurements", "r²SCAN": -3.95, "RPBE": -3.98, "PBEsol": -3.82}, {"member": "bare RuAl(110)", "note": "2p3/2 of S in COS, bonded to C, and to Ru and Al of the surface; counted from free COS's S bonded to C; its sort is unchecked against measurements", "r²SCAN": -4.27, "RPBE": -4.25, "PBEsol": -4.08}], "agreement": {"margin": 0.1, "all methods": {"on_each_member's_sign": {"agree": 5, "disagree": 0}, "on_each_pair's_order": {"agree": 9, "disagree": 0, "too_close_to_tell": 1}}, "RPBE against r²SCAN": {"on_each_member's_sign": {"agree": 5, "disagree": 0}, "on_each_pair's_order": {"agree": 9, "disagree": 0, "too_close_to_tell": 1}, "mean_difference": -0.022, "mean_absolute_difference_as_percent_of_the_mean_size": 1.1, "mean_absolute_difference_in_changes_between_members_as_percent_of_their_mean_size": 10.7}, "PBEsol against r²SCAN": {"on_each_member's_sign": {"agree": 5, "disagree": 0}, "on_each_pair's_order": {"agree": 9, "disagree": 0, "too_close_to_tell": 1}, "mean_difference": 0.12, "mean_absolute_difference_as_percent_of_the_mean_size": 3.0, "mean_absolute_difference_in_changes_between_members_as_percent_of_their_mean_size": 14.8}}}, {"quantity": "O 1s binding energy from the Fermi level, in eV", "methods_and_checks": ["Plane-wave PAW DFT in VASP 6.6.1, as the difference of total energies with and without a core hole, corrected on a surface for the hole's periodic images. Each functional takes the same structure, which r²SCAN+rVV10 in our DFT code relaxed, mostly from a learned potential's proposal. Each element's binding energies are tied to one measured line, so the functionals' agreement on their size shows little, and it's their changes between members that test them. The runs have a frozen core, and on our test molecules r²SCAN's 2p shifts of Al, Si, P and S were on average 6 to 7% larger than all-electron PySCF's, by up to 0.6 eV, and some metals' were off by as large a share or more. A small shift whose initial- and final-state parts nearly cancel can be off by a larger one. A member with unlike atoms of an element gives the sort that its note names. Unless the quantity names an element, that atom can be of another element from one member to the next, as the one that binds comes first. Outside metals each face has its own zero, its vacuum level, so a change of binding energy between faces includes that of their potentials, and spectra wouldn't show it as it stands. Members can differ in their site and coverage, and their own records have the known errors."], "members": [{"member": "bare C54-TiSi₂(001)", "note": "1s of O in COS, bonded to C, and to Ti of the surface; its own record has a doubt; its sort is unchecked against measurements", "r²SCAN": 530.85, "RPBE": 530.84, "PBEsol": 531.01}, {"member": "bare CoSi₂(111), ending in a Si–Co–Si trilayer", "note": "1s of O in COS, bonded to C, and to Si of the surface; its sort is unchecked against measurements", "r²SCAN": 531.59, "RPBE": 531.58, "PBEsol": 531.72}, {"member": "bare NiSi(010), in the setting Pnma, whose b is the shortest axis", "note": "1s of O in COS, bonded to C, and to Si of the surface; its sort is unchecked against measurements", "r²SCAN": 531.81, "RPBE": 531.75, "PBEsol": 531.91}, {"member": "bare NiAl(110)", "note": "1s of O in COS, bonded to C, and to Al of the surface; its sort is unchecked against measurements", "r²SCAN": 530.75, "RPBE": 530.78, "PBEsol": 530.93}, {"member": "bare RuAl(110)", "note": "1s of O in COS, bonded to C, and to Al of the surface; its sort is unchecked against measurements", "r²SCAN": 530.35, "RPBE": 530.39, "PBEsol": 530.53}], "agreement": {"margin": 0.1, "all methods": {"on_each_member's_sign": {"agree": 5, "disagree": 0}, "on_each_pair's_order": {"agree": 9, "disagree": 0, "too_close_to_tell": 1}}, "RPBE against r²SCAN": {"on_each_member's_sign": {"agree": 5, "disagree": 0}, "on_each_pair's_order": {"agree": 9, "disagree": 0, "too_close_to_tell": 1}, "mean_difference": -0.002, "mean_absolute_difference_as_percent_of_the_mean_size": 0.0, "mean_absolute_difference_in_changes_between_members_as_percent_of_their_mean_size": 6.4}, "PBEsol against r²SCAN": {"on_each_member's_sign": {"agree": 5, "disagree": 0}, "on_each_pair's_order": {"agree": 9, "disagree": 0, "too_close_to_tell": 1}, "mean_difference": 0.15, "mean_absolute_difference_as_percent_of_the_mean_size": 0.0, "mean_absolute_difference_in_changes_between_members_as_percent_of_their_mean_size": 5.6}}}, {"quantity": "shift from free COS's O bonded to C, in eV", "methods_and_checks": ["Plane-wave PAW DFT in VASP 6.6.1, as the difference of total energies with and without a core hole, corrected on a surface for the hole's periodic images. Each functional takes the same structure, which r²SCAN+rVV10 in our DFT code relaxed, mostly from a learned potential's proposal. Each element's binding energies are tied to one measured line, so the functionals' agreement on their size shows little, and it's their changes between members that test them. The runs have a frozen core, and on our test molecules r²SCAN's 2p shifts of Al, Si, P and S were on average 6 to 7% larger than all-electron PySCF's, by up to 0.6 eV, and some metals' were off by as large a share or more. A small shift whose initial- and final-state parts nearly cancel can be off by a larger one. A member with unlike atoms of an element gives the sort that its note names. Unless the quantity names an element, that atom can be of another element from one member to the next, as the one that binds comes first. Outside metals each face has its own zero, its vacuum level, so a change of binding energy between faces includes that of their potentials, and spectra wouldn't show it as it stands. Members can differ in their site and coverage, and their own records have the known errors."], "members": [{"member": "bare C54-TiSi₂(001)", "note": "1s of O in COS, bonded to C, and to Ti of the surface; counted from free COS's O bonded to C; its own record has a doubt; its sort is unchecked against measurements", "r²SCAN": -5.82, "RPBE": -5.77, "PBEsol": -5.57}, {"member": "bare CoSi₂(111), ending in a Si–Co–Si trilayer", "note": "1s of O in COS, bonded to C, and to Si of the surface; counted from free COS's O bonded to C; its sort is unchecked against measurements", "r²SCAN": -3.55, "RPBE": -3.64, "PBEsol": -3.5}, {"member": "bare NiSi(010), in the setting Pnma, whose b is the shortest axis", "note": "1s of O in COS, bonded to C, and to Si of the surface; counted from free COS's O bonded to C; its sort is unchecked against measurements", "r²SCAN": -3.9, "RPBE": -3.98, "PBEsol": -3.78}, {"member": "bare NiAl(110)", "note": "1s of O in COS, bonded to C, and to Al of the surface; counted from free COS's O bonded to C; its sort is unchecked against measurements", "r²SCAN": -4.85, "RPBE": -4.88, "PBEsol": -4.67}, {"member": "bare RuAl(110)", "note": "1s of O in COS, bonded to C, and to Al of the surface; counted from free COS's O bonded to C; its sort is unchecked against measurements", "r²SCAN": -5.33, "RPBE": -5.3, "PBEsol": -5.09}], "agreement": {"margin": 0.1, "all methods": {"on_each_member's_sign": {"agree": 5, "disagree": 0}, "on_each_pair's_order": {"agree": 10, "disagree": 0}}, "RPBE against r²SCAN": {"on_each_member's_sign": {"agree": 5, "disagree": 0}, "on_each_pair's_order": {"agree": 10, "disagree": 0}, "mean_difference": -0.024, "mean_absolute_difference_as_percent_of_the_mean_size": 1.2, "mean_absolute_difference_in_changes_between_members_as_percent_of_their_mean_size": 6.5}, "PBEsol against r²SCAN": {"on_each_member's_sign": {"agree": 5, "disagree": 0}, "on_each_pair's_order": {"agree": 10, "disagree": 0}, "mean_difference": 0.168, "mean_absolute_difference_as_percent_of_the_mean_size": 3.6, "mean_absolute_difference_in_changes_between_members_as_percent_of_their_mean_size": 8.7}}}, {"quantity": "C 1s binding energy from the Fermi level, in eV", "methods_and_checks": ["Plane-wave PAW DFT in VASP 6.6.1, as the difference of total energies with and without a core hole, corrected on a surface for the hole's periodic images. Each functional takes the same structure, which r²SCAN+rVV10 in our DFT code relaxed, mostly from a learned potential's proposal. Each element's binding energies are tied to one measured line, so the functionals' agreement on their size shows little, and it's their changes between members that test them. The runs have a frozen core, and on our test molecules r²SCAN's 2p shifts of Al, Si, P and S were on average 6 to 7% larger than all-electron PySCF's, by up to 0.6 eV, and some metals' were off by as large a share or more. A small shift whose initial- and final-state parts nearly cancel can be off by a larger one. A member with unlike atoms of an element gives the sort that its note names. Unless the quantity names an element, that atom can be of another element from one member to the next, as the one that binds comes first. Outside metals each face has its own zero, its vacuum level, so a change of binding energy between faces includes that of their potentials, and spectra wouldn't show it as it stands. Members can differ in their site and coverage, and their own records have the known errors."], "members": [{"member": "bare C54-TiSi₂(001)", "note": "1s of C in COS, bonded to O and S, and to Si and Ti of the surface; its own record has a doubt; its sort is unchecked against measurements", "r²SCAN": 285.05, "RPBE": 285.03, "PBEsol": 285.21}, {"member": "bare CoSi₂(111), ending in a Si–Co–Si trilayer", "note": "1s of C in COS, bonded to O and S, and to Co of the surface; its sort is unchecked against measurements", "r²SCAN": 285.54, "RPBE": 285.47, "PBEsol": 285.67}, {"member": "bare NiSi(010), in the setting Pnma, whose b is the shortest axis", "note": "1s of C in COS, bonded to O and S, and to Si of the surface; its sort is unchecked against measurements", "r²SCAN": 284.86, "RPBE": 284.84, "PBEsol": 285.04}, {"member": "bare NiAl(110)", "note": "1s of C in COS, bonded to O and S, and to 2 Ni of the surface; its sort is unchecked against measurements", "r²SCAN": 285.47, "RPBE": 285.45, "PBEsol": 285.65}, {"member": "bare RuAl(110)", "note": "1s of C in COS, bonded to O and S, and to 2 Ru of the surface; its sort is unchecked against measurements", "r²SCAN": 285.4, "RPBE": 285.41, "PBEsol": 285.59}], "agreement": {"margin": 0.1, "all methods": {"on_each_member's_sign": {"agree": 5, "disagree": 0}, "on_each_pair's_order": {"agree": 7, "disagree": 0, "too_close_to_tell": 3}}, "RPBE against r²SCAN": {"on_each_member's_sign": {"agree": 5, "disagree": 0}, "on_each_pair's_order": {"agree": 7, "disagree": 0, "too_close_to_tell": 3}, "mean_difference": -0.024, "mean_absolute_difference_as_percent_of_the_mean_size": 0.0, "mean_absolute_difference_in_changes_between_members_as_percent_of_their_mean_size": 9.0}, "PBEsol against r²SCAN": {"on_each_member's_sign": {"agree": 5, "disagree": 0}, "on_each_pair's_order": {"agree": 7, "disagree": 0, "too_close_to_tell": 3}, "mean_difference": 0.168, "mean_absolute_difference_as_percent_of_the_mean_size": 0.1, "mean_absolute_difference_in_changes_between_members_as_percent_of_their_mean_size": 7.9}}}, {"quantity": "shift from free COS's C bonded to O and S, in eV", "methods_and_checks": ["Plane-wave PAW DFT in VASP 6.6.1, as the difference of total energies with and without a core hole, corrected on a surface for the hole's periodic images. Each functional takes the same structure, which r²SCAN+rVV10 in our DFT code relaxed, mostly from a learned potential's proposal. Each element's binding energies are tied to one measured line, so the functionals' agreement on their size shows little, and it's their changes between members that test them. The runs have a frozen core, and on our test molecules r²SCAN's 2p shifts of Al, Si, P and S were on average 6 to 7% larger than all-electron PySCF's, by up to 0.6 eV, and some metals' were off by as large a share or more. A small shift whose initial- and final-state parts nearly cancel can be off by a larger one. A member with unlike atoms of an element gives the sort that its note names. Unless the quantity names an element, that atom can be of another element from one member to the next, as the one that binds comes first. Outside metals each face has its own zero, its vacuum level, so a change of binding energy between faces includes that of their potentials, and spectra wouldn't show it as it stands. Members can differ in their site and coverage, and their own records have the known errors."], "members": [{"member": "bare C54-TiSi₂(001)", "note": "1s of C in COS, bonded to O and S, and to Si and Ti of the surface; counted from free COS's C bonded to O and S; its own record has a doubt; its sort is unchecked against measurements", "r²SCAN": -6.59, "RPBE": -6.34, "PBEsol": -6.18}, {"member": "bare CoSi₂(111), ending in a Si–Co–Si trilayer", "note": "1s of C in COS, bonded to O and S, and to Co of the surface; counted from free COS's C bonded to O and S; its sort is unchecked against measurements", "r²SCAN": -4.57, "RPBE": -4.5, "PBEsol": -4.37}, {"member": "bare NiSi(010), in the setting Pnma, whose b is the shortest axis", "note": "1s of C in COS, bonded to O and S, and to Si of the surface; counted from free COS's C bonded to O and S; its sort is unchecked against measurements", "r²SCAN": -5.82, "RPBE": -5.65, "PBEsol": -5.46}, {"member": "bare NiAl(110)", "note": "1s of C in COS, bonded to O and S, and to 2 Ni of the surface; counted from free COS's C bonded to O and S; its sort is unchecked against measurements", "r²SCAN": -5.1, "RPBE": -4.97, "PBEsol": -4.77}, {"member": "bare RuAl(110)", "note": "1s of C in COS, bonded to O and S, and to 2 Ru of the surface; counted from free COS's C bonded to O and S; its sort is unchecked against measurements", "r²SCAN": -5.26, "RPBE": -5.04, "PBEsol": -4.84}], "agreement": {"margin": 0.1, "all methods": {"on_each_member's_sign": {"agree": 5, "disagree": 0}, "on_each_pair's_order": {"agree": 9, "disagree": 0, "too_close_to_tell": 1}}, "RPBE against r²SCAN": {"on_each_member's_sign": {"agree": 5, "disagree": 0}, "on_each_pair's_order": {"agree": 9, "disagree": 0, "too_close_to_tell": 1}, "mean_difference": 0.168, "mean_absolute_difference_as_percent_of_the_mean_size": 3.1, "mean_absolute_difference_in_changes_between_members_as_percent_of_their_mean_size": 9.5}, "PBEsol against r²SCAN": {"on_each_member's_sign": {"agree": 5, "disagree": 0}, "on_each_pair's_order": {"agree": 9, "disagree": 0, "too_close_to_tell": 1}, "mean_difference": 0.344, "mean_absolute_difference_as_percent_of_the_mean_size": 6.3, "mean_absolute_difference_in_changes_between_members_as_percent_of_their_mean_size": 10.9}}}, {"quantity": "shift from the substrate's own line, of a surface atom that the species has changed, in eV", "methods_and_checks": ["Plane-wave PAW DFT in VASP 6.6.1, as the difference of total energies with and without a core hole, corrected on a surface for the hole's periodic images. Each functional takes the same structure, which r²SCAN+rVV10 in our DFT code relaxed, mostly from a learned potential's proposal. Each element's binding energies are tied to one measured line, so the functionals' agreement on their size shows little, and it's their changes between members that test them. The runs have a frozen core, and on our test molecules r²SCAN's 2p shifts of Al, Si, P and S were on average 6 to 7% larger than all-electron PySCF's, by up to 0.6 eV, and some metals' were off by as large a share or more. A small shift whose initial- and final-state parts nearly cancel can be off by a larger one. A member with unlike atoms of an element gives the sort that its note names. Unless the quantity names an element, that atom can be of another element from one member to the next, as the one that binds comes first. Outside metals each face has its own zero, its vacuum level, so a change of binding energy between faces includes that of their potentials, and spectra wouldn't show it as it stands. Members can differ in their site and coverage, and their own records have the known errors."], "members": [{"member": "bare C54-TiSi₂(001)", "note": "2p3/2 of surface Ti bonded to 7 Si, and to O and C of the species; its own record has a doubt; its sort is unchecked against measurements", "r²SCAN": 0.66, "RPBE": 0.62, "PBEsol": 0.62}, {"member": "bare CoSi₂(111), ending in a Si–Co–Si trilayer", "note": "2p3/2 of surface Co bonded to 7 Si, and to C of the species; its sort is unchecked against measurements", "r²SCAN": 0.35, "RPBE": 0.32, "PBEsol": 0.32}, {"member": "bare NiSi(010), in the setting Pnma, whose b is the shortest axis", "note": "2p3/2 of surface Ni bonded to 4 Si, and to S of the species; its sort is unchecked against measurements", "r²SCAN": -0.79, "RPBE": -0.77, "PBEsol": -0.75}, {"member": "bare NiAl(110)", "note": "2p3/2 of surface Ni bonded to 6 Al and 4 Ni, and to C of the species; its sort is unchecked against measurements", "r²SCAN": 0.19, "RPBE": 0.17, "PBEsol": 0.16}, {"member": "bare RuAl(110)", "note": "3d5/2 of surface Ru bonded to 6 Al and 4 Ru, and to C of the species; its sort is unchecked against measurements", "r²SCAN": 0.24, "RPBE": 0.22, "PBEsol": 0.22}], "agreement": {"margin": 0.1, "all methods": {"on_each_member's_sign": {"agree": 5, "disagree": 0}, "on_each_pair's_order": {"agree": 8, "disagree": 0, "too_close_to_tell": 2}}, "RPBE against r²SCAN": {"on_each_member's_sign": {"agree": 5, "disagree": 0}, "on_each_pair's_order": {"agree": 8, "disagree": 0, "too_close_to_tell": 2}, "mean_difference": -0.018, "mean_absolute_difference_as_percent_of_the_mean_size": 5.8, "mean_absolute_difference_in_changes_between_members_as_percent_of_their_mean_size": 4.2}, "PBEsol against r²SCAN": {"on_each_member's_sign": {"agree": 5, "disagree": 0}, "on_each_pair's_order": {"agree": 8, "disagree": 0, "too_close_to_tell": 2}, "mean_difference": -0.016, "mean_absolute_difference_as_percent_of_the_mean_size": 7.2, "mean_absolute_difference_in_changes_between_members_as_percent_of_their_mean_size": 5.6}}}]}